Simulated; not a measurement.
{"film": "amorphous In–Ga–Zn oxide (In:Ga:Zn = 1:2:1)", "defect": "none", "method": "Plane-wave PAW DFT in VASP 6.6.1, with the potentials In_d, Ga_d_GW, Zn, O and H, at 450 eV, in a periodic amorphous cell of about 72 metal atoms, made self-consistent at the one k-point (¼, ¼, ¼). Each run begins with a rough one in PBEsol, which in a charged cell gives a BRMIX warning, as it starts from neutral atoms. Every run is a single point at a structure that r²SCAN relaxed in our DFT code, in a cell that a learned potential had quenched. r²SCAN and LAK are meta-GGAs, and HSE06 is a screened hybrid. A quadrupole coupling, as NMR sees it, is C_Q = eQV_zz/h, where V_zz is the largest principal value in size of the electric field gradient at the nucleus, with the atoms at rest and no spin. η is that tensor's asymmetry, from 0 to 1, and near 1 the sign of C_Q means little. Q is 2.85783 for ²H, −25.58 for ¹⁷O, 772 for ¹¹⁵In, 107 for ⁷¹Ga and 122 for ⁶⁷Zn, in mb (Pyykkö, Mol. Phys. 116, 1328, 2018), the last good to 8%. The cores are frozen, so their polarisation is left out. Semicore r²SCAN frees the s and p shells under the metals' d shells, with their _sv_GW potentials at 520 eV. In, Ga and Zn count as bonded to O within 2.65, 2.35 and 2.5 Å, and to H within 2.45, 2.2 and 2.25, and H to O within 1.3.", "film's_making": "The film is modelled by 8 cubic, periodic and stoichiometric cells of 171 atoms, with no surface and no hydrogen of their own. A learned potential cooled each from a melt, at 10 K/ps from 1,900 to 700 K, at no pressure. r²SCAN relaxed the cells to zero pressure, though a cube keeps a shear stress of about 1 GPa, and aged them: it put a vacancy (neutral, and +2) or a proton at each O, or a hydride beside each metal atom, relaxed, undid that and relaxed again, and kept any form that was over 0.04 eV lower with no O–O or metal–metal bond. A wider search can still find lower ones. A sputtered or ALD film isn't made so, and its structure may differ.", "known_errors": "Against PySCF's r²SCAN with all electrons in 11 small molecules, the gradients at In, Ga and Zn were on average 10 to 12% too small with the usual potentials, and 2 to 4% with semicore ones, which free the next s and p shells. With either they were about 4% too small at O, and 3% too large at H. In four cells of amorphous InGaZnO₄, semicore potentials raised In's by 10%, Ga's by 9% and Zn's by 4%. No value here is corrected for that. In five defects' cells with the usual potentials, a cutoff of 600 eV or four k-points moved an element's in r²SCAN by under 1% on average. No larger cell was tried, and no second code has repeated a film.", "lab_check": "Against seven measured couplings of Zn, Ga and O in crystalline oxides and hydroxides, r²SCAN's median miss was 20%, which misses our bar of 15%, LAK's 20% and HSE06's 18%. r²SCAN's were 20 to 26% too small at three Ga, 43% at the one Zn, and up to 17% too large at three O. With semicore potentials, which we tried afterwards, its median miss was 18%. We found none at In or H, or in a film.", "series": "Quadrupole couplings: perfect cells of amorphous In–Ga–Zn oxide (In:Ga:Zn = 1:2:1)", "cell": {"name": "cell 2", "atoms": "In18 Ga36 Zn18 O99", "side_Å": 12.88, "film's_density_g/cm³": 5.66}, "¹¹⁵In": {"columns": "the atom (and its neighbours), its shortest and longest bonds in Å, C_Q in MHz in r²SCAN, LAK, HSE06 and semicore r²SCAN, and η in r²SCAN", "rows": ["0 (6 O) 2.11 2.29 190 188 201 217 0.60", "1 (5 O) 2.06 2.53 -213 -211 -224 -231 0.81", "2 (4 O) 1.98 2.14 -345 -342 -370 -366 0.50", "3 (5 O) 2.06 2.26 -218 -217 -232 -241 0.69", "4 (5 O) 2.05 2.24 256 253 274 279 0.58", "5 (5 O) 2.05 2.26 -268 -266 -282 -283 0.40", "6 (6 O) 2.14 2.36 248 246 261 264 0.36", "7 (6 O) 2.14 2.41 212 210 222 238 0.62", "8 (6 O) 2.08 2.44 173 173 182 178 0.26", "9 (5 O) 2.07 2.19 -219 -217 -231 -239 0.70", "10 (6 O) 2.07 2.52 -210 -208 -223 -237 0.61", "11 (5 O) 2.06 2.16 152 149 161 172 0.23", "12 (6 O) 2.10 2.21 -82 -81 -88 79 1.00", "13 (5 O) 2.09 2.39 -212 -210 -224 -233 0.54", "14 (5 O) 2.10 2.22 -189 -187 -199 -208 0.52", "15 (5 O) 2.06 2.37 -246 -243 -261 -262 0.26", "16 (5 O) 2.07 2.24 286 282 300 326 0.41", "17 (7 O) 2.08 2.60 175 174 183 190 0.56"], "mean_size_of_C_Q_MHz": {"all": {"r²SCAN": 216, "LAK": 214, "HSE06": 229, "semicore r²SCAN": 236}, "the 10 with 5 O": {"r²SCAN": 226, "LAK": 223, "HSE06": 239, "semicore r²SCAN": 247}, "the 6 with 6 O": {"r²SCAN": 186, "LAK": 184, "HSE06": 196, "semicore r²SCAN": 202}}}, "⁷¹Ga": {"columns": "the atom (and its neighbours), its shortest and longest bonds in Å, C_Q in MHz in r²SCAN, LAK, HSE06 and semicore r²SCAN, and η in r²SCAN", "rows": ["18 (4 O) 1.82 1.86 -15.1 -15.0 -15.7 -16.8 0.37", "19 (4 O) 1.84 1.89 13.3 13.3 13.7 14.7 0.87", "20 (4 O) 1.82 1.87 -12.8 -13.0 -13.6 -14.1 0.78", "21 (4 O) 1.81 1.92 16.6 16.8 17.5 17.9 0.45", "22 (4 O) 1.83 1.88 11.5 11.5 11.8 12.6 0.86", "23 (4 O) 1.85 1.89 14.2 14.2 14.7 15.4 0.26", "24 (4 O) 1.82 1.85 -5.6 -5.6 -5.9 -6.3 0.82", "25 (5 O) 1.82 2.18 -30.1 -30.5 -31.3 -32.9 0.54", "26 (5 O) 1.86 2.14 12.3 12.4 12.8 13.0 0.38", "27 (5 O) 1.89 2.03 -18.5 -18.6 -19.2 -20.5 0.71", "28 (4 O) 1.83 1.87 -14.9 -14.7 -15.3 -16.1 0.74", "29 (4 O) 1.81 1.88 17.2 17.3 17.9 18.6 0.66", "30 (5 O) 1.84 2.06 -13.2 -13.2 -13.6 -14.0 0.93", "31 (4 O) 1.81 1.90 17.7 17.8 18.3 18.6 0.79", "32 (4 O) 1.82 1.88 10.7 10.8 11.0 11.7 0.57", "33 (5 O) 1.85 2.10 -21.4 -21.6 -22.3 -23.5 0.80", "34 (4 O) 1.81 1.92 18.4 18.6 19.0 19.8 0.74", "35 (4 O) 1.81 1.92 -21.7 -21.7 -22.6 -23.9 0.93", "36 (5 O) 1.85 2.04 13.2 13.2 13.7 14.0 0.32", "37 (4 O) 1.80 1.93 20.2 20.3 21.2 21.7 0.78", "38 (4 O) 1.83 1.89 -18.0 -18.0 -19.0 -19.3 0.65", "39 (4 O) 1.85 1.88 -5.9 -5.9 -6.1 -6.5 0.84", "40 (5 O) 1.79 2.34 -29.6 -29.6 -30.7 -31.7 0.47", "41 (5 O) 1.88 2.04 7.6 7.7 7.8 8.7 0.36", "42 (5 O) 1.85 2.09 12.7 12.8 13.1 13.8 0.47", "43 (5 O) 1.85 2.09 -15.1 -15.4 -15.6 -16.5 0.12", "44 (5 O) 1.85 2.04 -4.9 -5.0 -5.0 -4.9 0.79", "45 (4 O) 1.82 1.89 -13.0 -13.1 -13.6 -14.1 0.88", "46 (4 O) 1.80 1.86 -12.3 -12.2 -12.7 -13.5 0.85", "47 (4 O) 1.83 1.89 19.2 19.2 19.8 20.8 0.71", "48 (4 O) 1.82 1.89 19.9 20.1 20.8 21.9 0.45", "49 (4 O) 1.84 2.00 25.3 25.5 26.2 27.2 0.24", "50 (4 O) 1.83 1.88 7.5 7.5 8.0 7.9 0.42", "51 (4 O) 1.84 1.91 -13.4 -13.4 -14.0 -15.0 0.63", "52 (4 O) 1.80 1.91 20.9 21.0 21.6 22.6 0.82", "53 (5 O) 1.92 2.08 13.5 13.7 13.8 14.9 0.57"], "mean_size_of_C_Q_MHz": {"all": {"r²SCAN": 15.5, "LAK": 15.6, "HSE06": 16.1, "semicore r²SCAN": 16.8}, "the 24 with 4 O": {"r²SCAN": 15.2, "LAK": 15.3, "HSE06": 15.8, "semicore r²SCAN": 16.5}, "the 12 with 5 O": {"r²SCAN": 16.0, "LAK": 16.1, "HSE06": 16.6, "semicore r²SCAN": 17.4}}}, "⁶⁷Zn": {"columns": "the atom (and its neighbours), its shortest and longest bonds in Å, C_Q in MHz in r²SCAN, LAK, HSE06 and semicore r²SCAN, and η in r²SCAN", "rows": ["54 (4 O) 1.91 2.20 28.5 29.1 29.2 28.9 0.58", "55 (4 O) 1.97 2.04 19.5 19.9 19.8 20.2 0.50", "56 (4 O) 1.91 2.10 19.9 20.2 20.2 21.1 0.75", "57 (5 O) 1.88 2.32 -23.3 -23.8 -24.3 -23.3 0.30", "58 (4 O) 1.89 2.10 22.6 23.0 22.9 22.9 0.83", "59 (4 O) 1.93 2.10 10.3 10.4 10.5 10.5 0.91", "60 (5 O) 1.97 2.28 22.5 23.0 22.9 21.7 0.87", "61 (5 O) 1.95 2.21 -22.3 -22.8 -22.9 -22.7 0.75", "62 (4 O) 1.89 2.01 28.9 29.3 29.3 29.4 0.55", "63 (5 O) 1.90 2.30 -27.6 -28.0 -28.9 -28.6 0.12", "64 (4 O) 1.89 2.00 -12.0 -12.1 -12.4 12.8 0.96", "65 (4 O) 1.90 2.00 -19.6 -19.7 -20.2 -20.0 0.16", "66 (5 O) 1.92 2.32 28.4 29.1 28.7 30.2 0.71", "67 (5 O) 1.96 2.19 -22.8 -23.2 -23.9 -23.7 0.44", "68 (5 O) 1.94 2.13 22.4 23.1 22.4 23.3 0.54", "69 (4 O) 1.94 2.06 -18.3 -18.6 -19.1 -19.9 0.78", "70 (4 O) 1.96 2.06 16.4 16.8 16.7 18.1 0.73", "71 (4 O) 1.88 2.09 23.7 24.1 24.1 24.5 0.74"], "mean_size_of_C_Q_MHz": {"all": {"r²SCAN": 21.6, "LAK": 22.0, "HSE06": 22.1, "semicore r²SCAN": 22.3}, "the 11 with 4 O": {"r²SCAN": 20.0, "LAK": 20.3, "HSE06": 20.4, "semicore r²SCAN": 20.8}, "the 7 with 5 O": {"r²SCAN": 24.2, "LAK": 24.7, "HSE06": 24.9, "semicore r²SCAN": 24.8}}}, "¹⁷O": {"columns": "the atom (and its neighbours), its shortest and longest bonds in Å, C_Q in MHz in r²SCAN, LAK, HSE06 and semicore r²SCAN, and η in r²SCAN", "rows": ["72 (InGaZn2) 1.87 2.36 -2.49 -2.36 -2.60 -2.51 0.84", "73 (In2Ga2) 1.88 2.41 3.46 3.36 3.53 3.46 0.66", "74 (InGaZn2) 1.89 2.15 -3.21 -3.10 -3.31 -3.20 0.09", "75 (InGa2Zn) 1.85 2.19 3.00 2.87 3.13 3.01 0.99", "76 (InGa2) 1.85 2.11 5.95 5.59 6.16 5.95 0.41", "77 (In2GaZn) 2.00 2.12 -2.65 -2.48 -2.81 -2.65 0.73", "78 (InZn3) 1.88 2.15 -1.76 -1.67 -1.77 -1.75 0.90", "79 (In2Ga) 1.89 2.17 3.95 3.68 4.14 3.94 0.48", "80 (InGa2) 1.85 2.06 6.06 5.60 6.35 6.07 0.13", "81 (InGaZn2) 1.93 2.11 -2.18 -2.06 -2.29 -2.18 0.38", "82 (Ga2Zn) 1.84 2.06 4.38 4.15 4.50 4.39 0.37", "83 (In2Ga) 1.89 2.18 6.13 5.78 6.27 6.14 0.69", "84 (InGaZn) 1.84 2.07 4.78 4.46 4.97 4.79 0.27", "85 (Ga3) 1.83 2.08 5.52 5.12 5.74 5.54 0.21", "86 (In2Ga) 1.91 2.10 4.97 4.63 5.18 4.97 0.51", "87 (InGa2) 1.86 2.22 4.82 4.63 4.92 4.84 0.65", "88 (InGaZn2) 1.96 2.17 3.67 3.41 3.86 3.67 0.18", "89 (InGa2) 1.84 2.18 4.92 4.63 5.11 4.93 0.85", "90 (InGa3) 1.87 2.18 -3.22 -3.00 -3.43 -3.21 0.24", "91 (InZn2) 1.89 1.98 5.34 4.94 5.56 5.34 0.83", "92 (Ga2Zn) 1.83 2.28 -4.08 -3.80 4.33 4.11 1.00", "93 (Ga3) 1.81 2.04 5.51 5.15 5.70 5.53 0.48", "94 (InGaZn2) 1.93 2.29 2.21 -2.10 2.26 2.21 0.91", "95 (InZn3) 1.94 2.37 -2.97 -2.87 -3.07 -2.97 0.41", "96 (In2Ga2) 2.00 2.25 3.27 3.09 3.43 3.27 0.26", "97 (Ga3) 1.85 1.92 4.10 3.89 4.23 4.12 0.80", "98 (InGaZn) 1.83 2.19 3.59 3.36 3.71 3.59 0.58", "99 (InGa2) 1.85 2.22 6.35 5.99 6.55 6.37 0.23", "100 (GaZn2) 1.84 1.97 5.16 4.88 5.28 5.16 0.52", "101 (GaZn3) 1.90 2.10 2.26 2.12 2.36 2.27 0.54", "102 (InGa2) 1.82 2.13 4.85 4.52 5.04 4.85 0.29", "103 (Ga2Zn) 1.82 1.97 4.71 4.43 4.85 4.71 0.32", "104 (In2Ga) 1.85 2.26 3.56 3.30 3.76 3.57 0.23", "105 (In2Ga) 1.84 2.26 -3.92 -3.70 4.08 -3.92 0.98", "106 (InGa2Zn) 1.85 2.44 -3.30 -3.08 -3.48 -3.32 0.65", "107 (InGaZn) 1.85 2.09 5.07 4.67 5.33 5.09 0.54", "108 (Ga2Zn) 1.83 1.95 3.88 3.55 4.07 3.90 0.49", "109 (In2Ga) 1.83 2.13 5.10 4.62 5.41 5.11 0.58", "110 (InGa3) 1.84 2.52 4.02 3.83 4.14 4.03 0.88", "111 (Ga2Zn2) 1.90 2.14 -2.81 -2.65 -2.92 -2.82 0.66", "112 (In2GaZn) 1.93 2.27 -1.93 -1.85 -2.00 -1.93 0.52", "113 (Ga2Zn) 1.83 2.02 4.59 4.32 4.71 4.59 0.26", "114 (In3Ga) 1.85 2.53 3.85 3.63 4.01 3.86 0.90", "115 (InGa3) 1.87 2.60 5.10 4.91 5.21 5.11 0.04", "116 (Ga2Zn) 1.83 2.09 4.05 3.82 4.19 4.07 0.38", "117 (In2GaZn) 1.86 2.24 -2.50 2.46 -2.51 -2.50 0.98", "118 (InGa2) 1.90 2.06 4.59 4.38 4.75 4.58 0.18", "119 (InGa2) 1.86 2.24 4.66 4.32 4.87 4.68 0.53", "120 (Ga2Zn) 1.84 1.98 5.20 4.79 5.44 5.21 0.64", "121 (InGaZn) 1.82 2.20 5.22 4.94 5.41 5.23 0.70", "122 (InGa2) 1.85 2.14 5.37 5.05 5.56 5.37 0.23", "123 (Ga3) 1.88 1.89 5.79 5.33 6.02 5.81 0.32", "124 (Ga2Zn) 1.84 1.97 5.49 5.12 5.66 5.50 0.90", "125 (InGa2) 1.86 2.20 5.87 5.58 6.05 5.88 0.46", "126 (In2Ga) 1.86 2.16 5.10 4.69 5.37 5.10 0.47", "127 (Ga3) 1.81 2.09 4.74 4.43 4.92 4.75 0.98", "128 (In2GaZn) 1.88 2.49 -3.84 -3.70 -3.99 -3.84 0.75", "129 (Ga2Zn2) 1.81 2.32 4.01 3.84 4.12 4.01 0.71", "130 (Ga3) 1.83 2.03 5.22 4.84 5.45 5.23 0.78", "131 (InGaZn) 1.83 2.16 4.47 4.21 4.64 4.48 0.84", "132 (In2Ga) 1.81 2.11 5.50 5.19 5.72 5.52 0.59", "133 (In2Ga) 1.90 2.18 3.79 3.55 3.96 3.78 0.58", "134 (In2GaZn) 1.86 2.26 3.06 2.91 3.22 3.05 0.65", "135 (InGaZn2) 1.88 2.39 2.14 -2.00 -2.28 2.16 0.98", "136 (InGa2) 1.80 2.12 4.38 3.97 4.66 4.40 0.84", "137 (In2Ga) 1.81 2.11 5.03 4.59 5.29 5.03 0.15", "138 (InGa2) 1.85 2.10 4.32 4.09 4.51 4.33 0.08", "139 (Ga3) 1.83 1.95 4.99 4.67 5.17 5.01 0.29", "140 (Ga2Zn) 1.82 1.99 5.39 5.00 5.58 5.39 0.47", "141 (Ga2Zn) 1.87 1.91 5.30 4.90 5.51 5.31 0.72", "142 (InGaZn2) 1.96 2.13 2.12 2.05 2.14 2.12 0.81", "143 (In2GaZn) 1.81 2.34 -3.18 -2.95 -3.29 -3.19 0.82", "144 (InGaZn) 1.85 2.13 4.33 4.09 4.47 4.33 0.75", "145 (Ga2Zn2) 1.87 2.17 3.09 2.88 3.17 3.10 0.87", "146 (Ga3) 1.84 1.92 4.27 3.96 4.48 4.30 0.52", "147 (Ga2Zn2) 1.82 2.32 -3.50 3.27 -3.68 -3.50 0.96", "148 (InGa2) 1.84 2.13 4.36 4.07 4.57 4.36 0.29", "149 (In2Zn) 1.93 2.12 4.24 4.02 4.44 4.24 0.66", "150 (Ga2Zn) 1.80 1.94 5.04 4.78 5.17 5.04 0.55", "151 (InGaZn) 1.79 2.15 5.59 5.13 5.83 5.60 0.42", "152 (In2Ga2) 1.86 2.41 -1.56 -1.46 -1.64 -1.57 0.67", "153 (InGaZn) 1.84 2.05 5.61 5.31 5.76 5.60 0.54", "154 (In2Ga) 1.82 2.10 5.43 5.04 5.66 5.42 0.10", "155 (In2Ga) 1.86 2.08 4.61 4.25 4.83 4.62 0.38", "156 (In2GaZn) 1.96 2.16 1.74 1.62 1.82 1.73 0.80", "157 (InGa2) 1.88 2.11 4.25 3.96 4.45 4.26 0.38", "158 (InGa2) 1.85 2.19 4.52 4.26 4.72 4.54 0.53", "159 (GaZn3) 1.91 2.10 -3.95 -3.79 -4.07 -3.95 0.56", "160 (In2GaZn) 1.95 2.27 1.94 1.89 -1.96 1.94 0.99", "161 (GaZn2) 1.80 1.97 -4.16 -4.00 -4.30 -4.17 0.94", "162 (InGaZn2) 1.95 2.10 3.97 3.74 4.09 3.95 0.28", "163 (InGaZn) 1.86 2.15 4.91 4.62 5.12 4.93 0.53", "164 (Ga2Zn) 1.82 2.00 -4.05 -3.89 -4.20 -4.06 0.84", "165 (In2Ga2) 2.04 2.19 -2.30 -2.20 -2.38 -2.29 0.54", "166 (Ga2Zn) 1.85 2.00 6.25 5.87 6.43 6.26 0.48", "167 (InGaZn) 1.83 2.05 4.28 3.93 4.47 4.28 0.45", "168 (InGa2) 1.85 2.10 5.20 4.89 5.41 5.21 0.16", "169 (InGaZn2) 1.82 2.30 -3.43 -3.21 -3.67 -3.45 0.68", "170 (InGaZn) 1.84 2.14 4.85 4.54 5.05 4.86 0.47"], "mean_size_of_C_Q_MHz": {"all": {"r²SCAN": 4.2, "LAK": 3.94, "HSE06": 4.36, "semicore r²SCAN": 4.2}, "the 64 with 3 metals": {"r²SCAN": 4.87, "LAK": 4.55, "HSE06": 5.06, "semicore r²SCAN": 4.88}, "the 35 with 4 metals": {"r²SCAN": 2.96, "LAK": 2.81, "HSE06": 3.07, "semicore r²SCAN": 2.97}}}, "run_times": ["r²SCAN ground state, with core levels and field gradients, in VASP (171 atoms): 745 s on 16 vCPUs (AMD EPYC).", "LAK ground state, with core levels and field gradients, in VASP (171 atoms): 517 s on 16 vCPUs (AMD EPYC).", "HSE06 ground state, with core levels and field gradients, in VASP (171 atoms): 4,186 s on 16 vCPUs (AMD EPYC).", "semicore r²SCAN ground state, with core levels and field gradients, in VASP (171 atoms): 3,665 s on 16 vCPUs (AMD EPYC)."]}